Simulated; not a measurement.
{"formula": "Ta2C", "space_group": "P-3m1", "property": "core-level shift in X-ray photoemission", "of": {"line": "Ta 4f", "reference": "tantalum, in space group 229"}, "method": {"name": "r²SCAN without spin–orbit coupling, with a core electron lifted to the Fermi level on one atom in a supercell of 54 atoms, and the valence electrons relaxed (ΔSCF). Our own script subtracts the reference crystal's result", "program": "VASP 6.6.1", "known_error": "In our tests on 43 lines of metals it missed the measured shifts by 0.3 eV on average, and Pd's and Pt's in intermetallics were about 0.6 too high."}, "notes": ["A positive shift is a higher binding energy than the reference's. The initial-state part is from the level's depth in the ground state, and the screening part is positive where the hole is screened less well than in the reference. Satellites, vibrations and surfaces are left out.", "The level's depth is from the crystal's own cell, and the screening part from two runs of the supercell with the same settings, with the hole and without. There the hole's atom is a species of its own, and the others may have softer PAW files.", "The reference was calculated at its measured structure."], "caution": "The crystal's structure or ground state is in some doubt; see the notes after the results.", "values": {"binding_energy_from_the_fermi_level_eV": 22.82, "binding_energy_shift_eV": 1.22, "initial_state_part_eV": 0.94, "screening_part_eV": 0.27, "counted_from": "the Fermi level", "reference_counted_from": "the Fermi level"}, "structure": {"cell": {"a": 3.11, "c": 4.943}, "sites": [["Ta", "2d", "1/3", "2/3", 0.2534], ["C", "1a", 0, 0, 0]], "relaxed_in": "r²SCAN", "starting_structure": "a measured one from the Crystallography Open Database"}, "ground_state": {"method": "r²SCAN", "program": "our DFT code", "energy_above_hull_meV_per_atom": 0, "magnetic_order": "none"}, "notes_on_the_results": {"notes": ["The remaining notes are on the crystal's structure and ground state.", "Learned potentials relaxed some other structures of this formula and put them higher, and DFT didn't calculate them, so one may still be lower."]}, "run_times": {"this_property": ["VASP, r²SCAN ground state with its core levels, 2 runs: 19 s (1 atom, 23×23×23 k-mesh) and 1.8 min (3 atoms, 6,174 k-points) on 16 vCPUs (AMD EPYC).", "VASP, r²SCAN ΔSCF core-level binding energy from a ground state and a core-hole run, 2 runs: 5.0 min (27 atoms, 4×4×4 k-mesh) and 6.7 min (54 atoms, 48 k-points) on 16 vCPUs.", "Together these used 3.7 vCPU-hours.", "Its runs, timed or not, include those on its reference."]}}